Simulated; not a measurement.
{"formula": "Al5P3Se3", "space_group": "Pmm2", "property": "Seebeck coefficient against doping and temperature", "of": {"carriers": "electrons"}, "method": {"name": "Boltzmann equation at a constant relaxation time, on HSE06's bands with spin–orbit coupling, as our own script fitted them to its levels and r²SCAN's", "program": "The DFT code and BoltzTraP2 26.3.1", "known_error": "In our only tests with gaps over 1 eV in r²SCAN, on three oxides and TiCoSb, whose gaps reach 2.2 eV, it fell short of all 14 measured coefficients, typically by a third. Our checks add no k-points between the lines that a note describes, so a value can occasionally be off by several times what they show, above all where many bands cross near an edge, as in a supercell."}, "notes": ["Each mass is that of one parabolic band with as many electrons and the same conductivity or Seebeck coefficient.", "The values without an axis are for grains of all orientations side by side.", "While one sign of carrier conducts, the coefficient depends on how the relaxation time changes with energy, and not on its length. The second set of values has scattering in proportion to the density of states, which in doped crystals missed measurements by more, nearly always falling short, and sometimes had the wrong sign.", "Doping only moves the Fermi level in the static crystal's bands, which is crude at 10²¹ per cm³. Phonon drag and polarons are left out, and whether the crystal can be so doped or so heated isn't calculated.", "The remaining notes are on the crystal's structure and ground state.", "The gap in r²SCAN is typically 20 to 30% too narrow, by our tests."], "values": {"net_doping_per_cm3": [1e+18, 1e+19, 1e+20, 1e+21], "seebeck_coefficient_microvolt_per_K": {"300 K": [-388, -206, -86, -28], "600 K": [-514, -321, -159, -55], "900 K": [-589, -393, -213, -79]}, "seebeck_coefficient_with_scattering_by_density_of_states_microvolt_per_K": {"300 K": [-319, -135, -39, -10], "600 K": [-420, -228, -80, -26], "900 K": [-488, -294, -124, -42]}, "seebeck_coefficient_by_axis_microvolt_per_K": {"a": {"300 K": [-403, -224, -100, -32], "600 K": [-541, -348, -178, -61], "900 K": [-615, -419, -234, -86]}, "b": {"300 K": [-382, -199, -77, -3], "600 K": [-496, -303, -137, -16], "900 K": [-559, -362, -180, -35]}, "c": {"300 K": [-381, -197, -80, -33], "600 K": [-503, -311, -154, -63], "900 K": [-584, -389, -213, -89]}}, "conductivity_over_relaxation_time_1e18_per_ohm_m_s": {"300 K": [0.071, 0.7, 6.6, 50], "600 K": [0.067, 0.66, 6.3, 48], "900 K": [0.062, 0.62, 5.9, 47]}, "conductivity_over_relaxation_time_by_axis_1e18_per_ohm_m_s": {"a": {"300 K": [0.06, 0.61, 7.3, 74], "600 K": [0.068, 0.69, 7.4, 72], "900 K": [0.072, 0.72, 7.4, 70]}, "b": {"300 K": [0.07, 0.68, 5.8, 24], "600 K": [0.06, 0.59, 5.2, 22], "900 K": [0.05, 0.49, 4.4, 21]}, "c": {"300 K": [0.084, 0.82, 6.7, 51], "600 K": [0.073, 0.72, 6.4, 51], "900 K": [0.065, 0.65, 6.1, 50]}}, "undoped_seebeck_coefficient_microvolt_per_K": {"900 K": -421}, "undoped_seebeck_coefficient_with_scattering_by_density_of_states_microvolt_per_K": {"900 K": -768}, "undoped_seebeck_coefficient_by_axis_microvolt_per_K": {"a": {"900 K": 39}, "b": {"900 K": -1065}, "c": {"900 K": -908}}, "undoped_conductivity_over_relaxation_time_1e18_per_ohm_m_s": {"900 K": 0.00024}, "undoped_conductivity_over_relaxation_time_by_axis_1e18_per_ohm_m_s": {"a": {"900 K": 0.0004}, "b": {"900 K": 0.00014}, "c": {"900 K": 0.0002}}, "undoped_carriers_of_each_sign_per_cm3": {"900 K": 2700000000000000.0}, "fermi_level_above_the_conduction_band_bottom_eV": {"300 K": [-0.05, 0.02, 0.15, 0.44], "600 K": [-0.16, -0.04, 0.12, 0.43], "900 K": [-0.31, -0.12, 0.08, 0.42]}, "conductivity_mass_in_electron_masses": {"300 K": [0.39, 0.4, 0.43, 0.57], "600 K": [0.42, 0.42, 0.45, 0.58], "900 K": [0.45, 0.46, 0.47, 0.6]}, "seebeck_mass_in_electron_masses": {"300 K": [0.44, 0.47, 0.65, 0.92], "600 K": [0.59, 0.6, 0.72, 0.93], "900 K": [0.7, 0.71, 0.77, 0.92]}, "highest_power_factor_over_relaxation_time_1e10_W_per_m_K2_s": {"300 K": 5.7, "600 K": 19, "900 K": 35}, "doping_at_that_power_factor_per_cm3": {"300 K": 4e+20, "600 K": 4e+20, "900 K": 4e+20}, "seebeck_coefficient_at_that_power_factor_microvolt_per_K": {"300 K": -51, "600 K": -97, "900 K": -125}, "with_a_coefficient_of_at_least_100_microvolt_per_K": {"highest_power_factor_over_relaxation_time_1e10_W_per_m_K2_s": {"300 K": 4.8, "600 K": 19}, "doping_at_that_power_factor_per_cm3": {"300 K": 7e+19, "600 K": 3e+20}, "seebeck_coefficient_at_that_power_factor_microvolt_per_K": {"300 K": -100, "600 K": -102}}, "gap_of_these_bands_eV": 1.66}, "structure": {"cell": {"a": 3.866, "b": 11.598, "c": 5.53}, "sites": [["Al", "1a", 0, 0, 0], ["Al", "2g", 0, 0.3379, 0.0051], ["Al", "2h", 0.5, 0.1642, 0.4965], ["P", "1c", 0.5, 0, 0.7499], ["P", "2g", 0, 0.1679, 0.2482], ["Se", "1b", 0, 0.5, 0.2512], ["Se", "2h", 0.5, 0.3387, 0.7344]], "relaxed_in": "r²SCAN", "starting_structure": "a calculated one, made by putting other elements into a structure from the Materials Project or the Crystallography Open Database and relaxing it with the learned potential PET-OMat"}, "ground_state": {"method": "r²SCAN", "program": "dft", "energy_above_hull_meV_per_atom": 5, "magnetic_order": "none"}, "notes_on_the_results": {"notes": ["The bands are r²SCAN's, corrected by a fit to HSE06's own levels at 42 k-points. Near the edges the fit misses a point that is left out of it by about 1 meV, on average.", "The bands have a gap of 1.66 eV, against a gap of 1.24 eV in r²SCAN with spin–orbit coupling.", "Within 0.3 eV of their bottom, the conduction bands have minima at the zone-boundary point k = (0.5, 0.5, 0) (one valley), at Γ (one valley, 0.08 eV higher) and at the zone-boundary point k = (0.5, 0.5, 0) (one valley, 0.22 eV higher). Here k is in the reciprocal axes of the conventional cell. Valleys with a barrier of under 15 meV between them count as one. Where two bands cross, the interpolation can make the crossing look like a valley.", "The sums count the calculated bands' states within 1.2 eV of the band edges, with BoltzTraP2's limit on the Fermi function's argument (fd._FD_XMAX) set to 60. For the second set, our script finds the mean squared velocity at each energy in bins of 0.005 meV, on up to eight randomly shifted k-meshes.", "BoltzTraP2 interpolated the bands from 806 k-points that symmetry leaves distinct, and misses further points near the edges by about 1 meV. The crystal's lattice planes lie up to 11.6 Å apart, so each k-point near a band edge was put on a line of 16 across the zone, at right angles to those planes. As a check, the sums were repeated with lines of half as many, and with a Fourier series that is smoother from one line to the next, each time with other random shifts. That changes the given tables of Seebeck coefficients and conductivities by 1% or less, with a coefficient's size taken as at least 86 μV/K and at most 500.", "The undoped values hang on the gap, and the coefficient above all on the assumption that electrons and holes have the same relaxation time. At 900 K they hold only for a perfect crystal, since a real one's defects can outnumber so few carriers. At 300 and 600 K so few carriers cross the gap that they aren't given.", "The highest power factor is sought among the dopings of 10¹⁷ to 10²¹ per cm³ that give the coefficient the carriers' own sign, and leave the Fermi level within 0.5 eV of the gap. At 300 and 600 K its coefficient is under 100 μV/K in size, so the carriers' own conduction of heat would leave a poor thermoelectric."]}, "run_times": {"this_property": ["r²SCAN+SOC single point with band energies, 4 runs (11 atoms, 32 k-points): from 9 s (bands at 12 k-points) to 48 s (bands at 42 k-points) on 16 vCPUs, summing to 2.2 min.", "Gaussian-process model of a hybrid's correction to the bands, 3 runs: 1 s each on 4 vCPUs (AMD EPYC), summing to 3 s.", "HSE06+SOC single point with band energies, 2 runs (11 atoms, 30 k-points, light settings): 96 s (bands at 12 k-points) and 4.1 min (bands at 18 k-points) on 16 vCPUs.", "r²SCAN+SOC single point with band energies, 4 runs (11 atoms, 32 k-points): from 1.7 min to 3.1 min (both of those: bands at 135 k-points) on 16 vCPUs (Intel Xeon), summing to 8.6 min.", "BoltzTraP2, band interpolation and Boltzmann transport, 3 runs (11 atoms, 16 bands): from 17 s (432 irreducible k-points) to 24 s (806 irreducible k-points) on 4 vCPUs (AMD EPYC), summing to 62 s.", "BoltzTraP2, band interpolation and search for valleys (11 atoms, 16 bands, 270 irreducible k-points): 3 s on 4 vCPUs (AMD EPYC).", "Together these used 4.5 vCPU-hours."]}}